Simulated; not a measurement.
{"formula": "NaLiTcBr6", "space_group": "P-31c", "property": "band gap", "method": {"name": "HSE06, without phonons or spin–orbit coupling", "program": "dft", "known_error": "In our one test on a magnet of a 4d or 5d metal HSE06's gap was about 2 eV wider than the measured one, and in 44 magnetic insulators of 3d metals it missed by 0.7 eV on average."}, "notes": ["Whether the gap is direct is judged in the zone of the magnetic cell, which is twice as large as the crystal's primitive cell and folds its bands.", "Excitations within a partly filled d shell can absorb light far below this gap.", "The remaining notes are on the crystal's structure and ground state.", "r²SCAN+rVV10 can choose the wrong magnetic order, or give one to a crystal that really has none."], "values": {"band_gap_eV": 2.64, "gap_type": "indirect", "least_direct_gap_eV": 2.69}, "structure": {"cell": {"a": 6.681, "c": 12.509}, "sites": [["Na", "2b", 0, 0, 0], ["Li", "2c", "1/3", "2/3", 0.25], ["Tc", "2d", "2/3", "1/3", 0.25], ["Br", "12i", 0.0175, 0.3681, 0.6333]], "relaxed_in": "r²SCAN+rVV10", "starting_structure": "a calculated one from the Alexandria database"}, "ground_state": {"method": "r²SCAN+rVV10", "program": "dft", "energy_above_hull_meV_per_atom": 15, "band_gap_eV": 1.76, "magnetic_order": "antiferromagnetic"}, "run_times": {"this_property": ["HSE06 single point with band energies (36 atoms, 6 k-points, bands at 9 k-points, spin-polarised): 4.8 min on 32 vCPUs (Intel Xeon)."]}}